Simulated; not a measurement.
{"material": "Pt(111) on Pt₂Si(101) (ThH₂ structure)", "family": "metal films on silicides and a germanide", "design": {"metal": "Pt(111)", "substrate": "Pt2Si(101)"}, "interface": "Pt(111) on Pt₂Si(101) (ThH₂ structure)", "metal_structure": "fcc", "model": "A clean film on a clean face, at 0 K. It is strained to a common cell with at least six of its atoms to a layer, and never to a smaller one or a multiple of that, even where the two lattices match, so it usually meets the face at many different sites. The work of adhesion is the work to part them, or twice the metal's surface energy if that is less. The contact angle follows from it by the Young–Dupré equation.", "method": "r²SCAN+rVV10 with PAW at 450 eV, in the DFT code. The learned potential PET-MAD searched for the face's reconstruction and the film's placing, and DFT relaxed the lowest that it found, with the ceramic's lower half held and the film's outer layers rigid. There is no dipole correction. Each material's crystal and surface energy, and an insulator's band edges, were calculated once beforehand, and aren't among this design's timed runs.", "check_against_measurements": {"summary": "No measurement of wetting was found for these crystals, so the values are unchecked. On insulating oxides and halides, the same method's changes were 0.73 J/m² off, against 0.84 for predicting none.", "properties": {}}, "work_of_adhesion_J_per_m2": 3.02, "work_to_part_J_per_m2": 3.02, "work_to_part_before_sides_relax_J_per_m2": 3.43, "work_to_part_by_PET_MAD_J_per_m2": 2.38, "given_back_as_sides_relax_J_per_m2": {"film": 0.29, "ceramic": 0.11}, "contact_angle_degrees": 64, "metal_surface_energy_J_per_m2": 2.1, "ceramic_surface_energy_mean_of_both_faces_J_per_m2": 1.71, "first_layer_above_highest_ceramic_atom_angstrom": 2.15, "first_layer_to_nearest_ceramic_atom": {"Pt–Pt": {"least_angstrom": 2.57, "mean_angstrom": 2.7, "film_atoms": 17, "film_atoms_near_the_least": 17, "near_means_within_angstrom": 0.35}, "Pt–Si": {"least_angstrom": 2.42, "mean_angstrom": 3.12, "film_atoms": 17, "film_atoms_near_the_least": 4, "near_means_within_angstrom": 0.35}}, "in_the_top_angstrom_of_a_cell_of_the_bare_face": "1 Pt and 1 Si", "area_angstrom2": 112.0, "film_principal_strains": [0.024, -0.0355], "angle_as_laid_between_film_shortest_in_plane_bond_and_face_shortest_repeat_degrees": 8.6, "k_mesh": [4, 2, 1], "crystals": ["Pt₂Si is indexed in I4/mmm, with a = 3.935 Å, c = 5.933 Å, as DFT relaxed it. It started from the Crystallography Open Database's entry 1539010, which PET-MAD relaxed first."], "structure_relaxed_by_PET_MAD": {"cell_angstrom": [[-6.231, 3.444, 0.0], [-7.613, -13.775, 0.0], [0.0, 0.0, 28.039]], "elements": ["Pt", "Pt", "Pt", "Pt", "Pt", "Pt", "Pt", "Pt", "Si", "Si", "Si", "Si", "Si", "Si", "Si", "Si", "Pt", "Pt", "Pt", "Pt", "Pt", "Pt", "Pt", "Pt", "Pt", "Pt", "Pt", "Pt", "Pt", "Pt", "Pt", "Pt", "Si", "Si", "Si", "Si", "Si", "Si", "Si", "Si", "Pt", "Pt", "Pt", "Pt", "Pt", "Pt", "Pt", "Pt", "Pt", "Pt", "Pt", "Pt", "Pt", "Pt", "Pt", "Pt", "Si", "Si", "Si", "Si", "Si", "Si", "Si", "Si", "Pt", "Pt", "Pt", "Pt", "Pt", "Pt", "Pt", "Pt", "Pt", "Pt", "Pt", "Pt", "Pt", "Pt", "Pt", "Pt", "Pt", "Pt", "Pt", "Pt", "Pt", "Pt", "Pt", "Pt", "Pt", "Pt", "Pt", "Pt", "Pt", "Pt", "Pt", "Pt", "Pt", "Pt", "Pt", "Pt", "Pt", "Pt", "Pt", "Pt", "Pt", "Pt", "Pt", "Pt", "Pt", "Pt", "Pt", "Pt", "Pt", "Pt", "Pt", "Pt", "Pt", "Pt", "Pt", "Pt", "Pt", "Pt", "Pt", "Pt", "Pt", "Pt", "Pt", "Pt", "Pt", "Pt", "Pt", "Pt", "Pt", "Pt", "Pt", "Pt", "Pt", "Pt", "Pt", "Pt"], "positions_angstrom": [[-6.375, -7.718, 5.5], [-10.442, -7.718, 5.5], [-4.472, -4.274, 5.5], [-8.539, -4.274, 5.5], [-2.569, -0.83, 5.5], [-6.636, -0.83, 5.5], [-8.278, -11.161, 5.5], [-4.732, 2.613, 5.5], [-8.378, -8.858, 6.004], [-12.445, -8.858, 6.004], [-6.475, -5.414, 6.004], [-10.542, -5.414, 6.004], [-4.572, -1.97, 6.004], [-8.638, -1.97, 6.004], [-2.668, 1.473, 6.004], [-6.735, 1.473, 6.004], [-6.277, -10.019, 6.941], [-10.344, -10.019, 6.941], [-4.374, -6.575, 6.941], [-8.441, -6.575, 6.941], [-2.471, -3.131, 6.941], [-6.538, -3.131, 6.941], [-0.567, 0.312, 6.941], [-4.634, 0.312, 6.941], [-8.31, -8.895, 8.523], [-12.377, -8.895, 8.523], [-6.407, -5.451, 8.523], [-10.474, -5.451, 8.523], [-4.504, -2.007, 8.523], [-8.571, -2.007, 8.523], [-2.601, 1.436, 8.523], [-6.668, 1.436, 8.523], [-6.231, -10.043, 9.353], [-10.298, -10.043, 9.353], [-4.328, -6.599, 9.353], [-8.394, -6.599, 9.353], [-2.424, -3.156, 9.353], [-6.491, -3.156, 9.353], [-0.521, 0.288, 9.353], [-4.588, 0.288, 9.353], [-6.343, -7.751, 10.183], [-10.401, -7.738, 10.174], [-4.421, -4.292, 10.205], [-8.476, -4.289, 10.195], [-2.52, -0.847, 10.174], [-6.592, -0.863, 10.188], [-8.226, -11.182, 10.18], [-4.693, 2.59, 10.182], [-6.244, -10.05, 11.799], [-10.271, -10.059, 11.759], [-4.329, -6.629, 11.753], [-8.396, -6.597, 11.773], [-2.378, -3.156, 11.774], [-6.439, -3.129, 11.81], [-0.502, 0.32, 11.784], [-4.617, 0.263, 11.77], [-6.314, -7.783, 12.735], [-10.378, -7.743, 12.688], [-4.382, -4.31, 12.799], [-8.447, -4.331, 12.75], [-2.482, -0.856, 12.682], [-6.505, -0.859, 13.041], [-8.193, -11.187, 12.78], [-4.653, 2.57, 12.679], [-8.375, -8.853, 13.414], [-12.303, -8.91, 13.376], [-6.391, -5.466, 13.338], [-10.474, -5.478, 13.397], [-4.411, -2.003, 13.411], [-8.547, -2.047, 13.282], [-2.6, 1.403, 13.342], [-6.683, 1.517, 13.387], [-9.621, -4.299, 15.622], [-13.25, -1.364, 15.785], [-10.573, -1.706, 15.214], [-11.352, -6.684, 15.652], [-14.924, -3.553, 15.597], [-12.3, -4.094, 15.16], [-13.116, -8.874, 15.835], [-10.41, -9.204, 15.5], [-13.981, -6.264, 15.794], [-14.788, -11.042, 15.728], [-12.161, -11.435, 15.092], [-15.731, -8.343, 15.776], [-16.491, -13.236, 15.549], [-13.844, -13.847, 15.487], [-17.393, -10.608, 15.427], [-15.547, -15.914, 15.8], [-19.155, -12.993, 15.79], [-10.874, -3.281, 17.857], [-8.237, -3.757, 18.017], [-11.802, -0.714, 18.019], [-12.538, -5.516, 17.962], [-9.905, -5.939, 17.963], [-13.504, -2.987, 17.97], [-14.307, -7.808, 18.054], [-11.623, -8.154, 18.007], [-15.232, -5.157, 17.987], [-16.012, -10.035, 17.98], [-13.36, -10.482, 18.006], [-16.975, -7.349, 17.955], [-17.678, -12.189, 17.964], [-15.054, -12.703, 17.954], [-12.399, -13.021, 17.835], [-16.803, -14.855, 17.962], [-14.109, -15.265, 18.01], [-12.065, -2.307, 20.272], [-9.418, -2.712, 20.272], [-6.771, -3.117, 20.272], [-13.775, -4.535, 20.272], [-11.128, -4.94, 20.272], [-8.481, -5.346, 20.272], [-15.485, -6.764, 20.272], [-12.838, -7.169, 20.272], [-10.191, -7.574, 20.272], [-17.195, -8.992, 20.272], [-14.548, -9.397, 20.272], [-11.901, -9.802, 20.272], [-18.905, -11.22, 20.272], [-16.258, -11.625, 20.272], [-13.611, -12.03, 20.272], [-17.968, -13.853, 20.272], [-15.321, -14.258, 20.272], [-9.676, -4.333, 22.539], [-13.259, -1.294, 22.539], [-10.612, -1.699, 22.539], [-11.386, -6.561, 22.539], [-14.969, -3.522, 22.539], [-12.322, -3.928, 22.539], [-13.096, -8.789, 22.539], [-10.449, -9.194, 22.539], [-14.032, -6.156, 22.539], [-14.806, -11.017, 22.539], [-12.159, -11.422, 22.539], [-15.742, -8.384, 22.539], [-16.516, -13.246, 22.539], [-13.869, -13.651, 22.539], [-17.452, -10.612, 22.539], [-15.579, -15.879, 22.539], [-19.162, -12.84, 22.539]]}, "structure_relaxed_by_DFT": {"cell_angstrom": [[-6.231, 3.444, 0.0], [-7.613, -13.775, 0.0], [0.0, 0.0, 28.039]], "elements": ["Pt", "Pt", "Pt", "Pt", "Pt", "Pt", "Pt", "Pt", "Si", "Si", "Si", "Si", "Si", "Si", "Si", "Si", "Pt", "Pt", "Pt", "Pt", "Pt", "Pt", "Pt", "Pt", "Pt", "Pt", "Pt", "Pt", "Pt", "Pt", "Pt", "Pt", "Si", "Si", "Si", "Si", "Si", "Si", "Si", "Si", "Pt", "Pt", "Pt", "Pt", "Pt", "Pt", "Pt", "Pt", "Pt", "Pt", "Pt", "Pt", "Pt", "Pt", "Pt", "Pt", "Si", "Si", "Si", "Si", "Si", "Si", "Si", "Si", "Pt", "Pt", "Pt", "Pt", "Pt", "Pt", "Pt", "Pt", "Pt", "Pt", "Pt", "Pt", "Pt", "Pt", "Pt", "Pt", "Pt", "Pt", "Pt", "Pt", "Pt", "Pt", "Pt", "Pt", "Pt", "Pt", "Pt", "Pt", "Pt", "Pt", "Pt", "Pt", "Pt", "Pt", "Pt", "Pt", "Pt", "Pt", "Pt", "Pt", "Pt", "Pt", "Pt", "Pt", "Pt", "Pt", "Pt", "Pt", "Pt", "Pt", "Pt", "Pt", "Pt", "Pt", "Pt", "Pt", "Pt", "Pt", "Pt", "Pt", "Pt", "Pt", "Pt", "Pt", "Pt", "Pt", "Pt", "Pt", "Pt", "Pt", "Pt", "Pt", "Pt", "Pt", "Pt", "Pt"], "positions_angstrom": [[-6.375, -7.718, 5.5], [-10.442, -7.718, 5.5], [-4.472, -4.274, 5.5], [-8.539, -4.274, 5.5], [-2.569, -0.83, 5.5], [-6.636, -0.83, 5.5], [-8.278, -11.161, 5.5], [-4.732, 2.613, 5.5], [-8.378, -8.858, 6.004], [-12.445, -8.858, 6.004], [-6.475, -5.414, 6.004], [-10.542, -5.414, 6.004], [-4.572, -1.97, 6.004], [-8.638, -1.97, 6.004], [-2.668, 1.473, 6.004], [-6.735, 1.473, 6.004], [-6.277, -10.019, 6.941], [-10.344, -10.019, 6.941], [-4.374, -6.575, 6.941], [-8.441, -6.575, 6.941], [-2.471, -3.131, 6.941], [-6.538, -3.131, 6.941], [-0.567, 0.312, 6.941], [-4.634, 0.312, 6.941], [-8.31, -8.895, 8.523], [-12.377, -8.895, 8.523], [-6.407, -5.451, 8.523], [-10.474, -5.451, 8.523], [-4.504, -2.007, 8.523], [-8.571, -2.007, 8.523], [-2.601, 1.436, 8.523], [-6.668, 1.436, 8.523], [-6.231, -10.043, 9.353], [-10.298, -10.043, 9.353], [-4.328, -6.599, 9.353], [-8.394, -6.599, 9.353], [-2.424, -3.156, 9.353], [-6.491, -3.156, 9.353], [-0.521, 0.288, 9.353], [-4.588, 0.288, 9.353], [-6.333, -7.752, 10.172], [-10.398, -7.746, 10.166], [-4.416, -4.302, 10.2], [-8.466, -4.298, 10.179], [-2.515, -0.854, 10.159], [-6.586, -0.865, 10.175], [-8.218, -11.188, 10.172], [-4.683, 2.581, 10.178], [-6.22, -10.044, 11.776], [-10.263, -10.075, 11.747], [-4.319, -6.655, 11.744], [-8.376, -6.624, 11.748], [-2.364, -3.178, 11.757], [-6.419, -3.128, 11.79], [-0.485, 0.299, 11.759], [-4.614, 0.244, 11.761], [-6.287, -7.807, 12.747], [-10.359, -7.76, 12.668], [-4.373, -4.343, 12.773], [-8.435, -4.343, 12.683], [-2.474, -0.868, 12.634], [-6.478, -0.879, 13.051], [-8.18, -11.205, 12.745], [-4.64, 2.551, 12.692], [-8.362, -8.874, 13.379], [-12.297, -8.907, 13.333], [-6.398, -5.478, 13.302], [-10.429, -5.506, 13.382], [-4.376, -2.038, 13.381], [-8.537, -2.064, 13.253], [-2.585, 1.376, 13.322], [-6.686, 1.509, 13.36], [-9.658, -4.303, 15.606], [-13.296, -1.368, 15.719], [-10.586, -1.73, 15.156], [-11.395, -6.711, 15.587], [-14.975, -3.562, 15.506], [-12.335, -4.095, 15.143], [-13.151, -8.898, 15.762], [-10.428, -9.223, 15.458], [-13.999, -6.296, 15.747], [-14.812, -11.055, 15.666], [-12.161, -11.472, 15.094], [-15.725, -8.364, 15.732], [-16.503, -13.266, 15.511], [-13.866, -13.879, 15.422], [-17.415, -10.642, 15.393], [-15.543, -15.954, 15.752], [-19.175, -13.02, 15.721], [-10.874, -3.293, 17.804], [-8.226, -3.772, 17.944], [-11.794, -0.728, 17.916], [-12.534, -5.514, 17.86], [-9.904, -5.952, 17.856], [-13.506, -3.006, 17.849], [-14.298, -7.813, 17.98], [-11.628, -8.167, 17.903], [-15.246, -5.16, 17.872], [-16.004, -10.042, 17.89], [-13.347, -10.501, 17.902], [-16.977, -7.36, 17.864], [-17.679, -12.193, 17.86], [-15.056, -12.715, 17.852], [-12.395, -13.033, 17.751], [-16.81, -14.868, 17.858], [-14.1, -15.263, 17.92], [-12.059, -2.296, 20.154], [-9.412, -2.701, 20.154], [-6.766, -3.106, 20.154], [-13.769, -4.524, 20.154], [-11.122, -4.929, 20.154], [-8.475, -5.334, 20.154], [-15.479, -6.752, 20.154], [-12.832, -7.157, 20.154], [-10.185, -7.563, 20.154], [-17.189, -8.98, 20.154], [-14.542, -9.386, 20.154], [-11.895, -9.791, 20.154], [-18.899, -11.209, 20.154], [-16.252, -11.614, 20.154], [-13.605, -12.019, 20.154], [-17.962, -13.842, 20.154], [-15.315, -14.247, 20.154], [-9.67, -4.322, 22.42], [-13.254, -1.283, 22.42], [-10.607, -1.688, 22.42], [-11.38, -6.55, 22.42], [-14.964, -3.511, 22.42], [-12.317, -3.916, 22.42], [-13.09, -8.778, 22.42], [-10.443, -9.183, 22.42], [-14.027, -6.145, 22.42], [-14.8, -11.006, 22.42], [-12.153, -11.411, 22.42], [-15.737, -8.373, 22.42], [-16.51, -13.234, 22.42], [-13.863, -13.64, 22.42], [-17.447, -10.601, 22.42], [-15.573, -15.868, 22.42], [-19.157, -12.829, 22.42]]}, "run_times": ["search of a film's placings with PET-MAD (140 atoms): 76 s on 16 vCPUs (Intel Xeon).", "r²SCAN+rVV10 relaxation of a slab, 5 runs (68 to 140 atoms): 39 to 953 s each on 16 vCPUs (AMD EPYC, Intel Xeon)."]}